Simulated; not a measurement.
{"formula": "Bi3V16O32", "space_group": "P1", "property": "spontaneous polarisation and its reversal", "method": {"name": "r²SCAN+U (U = 1 eV on V), with a search for a non-polar structure from which the Berry phase could be followed, at 0 K", "program": "The DFT code, with our own scripts for that search", "known_error": "The error of these figures isn't known, since our tests against measurement counted no such run."}, "notes": ["Of three far references that were found, DFT was given only the one that a learned potential, PET-OMat, chose after relaxing each itself. No value here is the potential's.", "References were sought only in the crystal's primitive cell. An antipolar order that needs a larger cell wasn't tried, and could lie far lower, even below the crystal.", "The search can miss a real ferroelectric, as in our tests it did NaNO₂, which reverses by turning its groups.", "The values leave out spin–orbit coupling.", "The remaining notes are on the crystal's structure and ground state.", "The ground state's band edges weren't searched for again with spin–orbit coupling, so its gap with that may be too wide. The ground state's two gaps alone don't show whether spin–orbit coupling has inverted the bands.", "In our tests on oxides, the gap in r²SCAN with a U missed measured ones by 0.5 eV on average, and was about as often too wide as too narrow.", "With spin–orbit coupling a gap in r²SCAN+U is usually too narrow, unless the bands are inverted, so it needn't be nearer the real one than the gap without.", "r²SCAN+U can choose the wrong magnetic order, or give one to a crystal that really has none."], "caution": "Some of these results are doubtful; see the notes after them.", "structure": {"cell": {"a": 7.086, "b": 8.34, "c": 10.25, "alpha": 99.89, "beta": 99.17, "gamma": 96.52}, "sites": [["Bi", "1a", 0.0066, 0.009, 0.0095], ["Bi", "1a", 0.0146, 0.7591, 0.7317], ["Bi", "1a", 0.0279, 0.4983, 0.4607], ["V", "1a", 0.2024, 0.4494, 0.9522], ["V", "1a", 0.2044, 0.2005, 0.7076], ["V", "1a", 0.1996, 0.9545, 0.4532], ["V", "1a", 0.2049, 0.7039, 0.2031], ["V", "1a", 0.4867, 0.8233, 0.9896], ["V", "1a", 0.4918, 0.5753, 0.7389], ["V", "1a", 0.4897, 0.322, 0.486], ["V", "1a", 0.4935, 0.0765, 0.2366], ["V", "1a", 0.5397, 0.1856, 0.9838], ["V", "1a", 0.5377, 0.4316, 0.2313], ["V", "1a", 0.5375, 0.9353, 0.7292], ["V", "1a", 0.5415, 0.687, 0.4772], ["V", "1a", 0.8239, 0.3085, 0.7603], ["V", "1a", 0.8295, 0.5524, 0.0118], ["V", "1a", 0.8254, 0.0611, 0.5151], ["V", "1a", 0.8241, 0.8055, 0.2651], ["O", "1a", 0.0564, 0.2331, 0.8582], ["O", "1a", 0.053, 0.4945, 0.1008], ["O", "1a", 0.0586, 0.9746, 0.6148], ["O", "1a", 0.0569, 0.7182, 0.3632], ["O", "1a", 0.3013, 0.4285, 0.7868], ["O", "1a", 0.305, 0.1756, 0.5387], ["O", "1a", 0.3134, 0.6798, 0.0315], ["O", "1a", 0.3024, 0.9314, 0.2905], ["O", "1a", 0.3574, 0.5258, 0.5433], ["O", "1a", 0.351, 0.0154, 0.0371], ["O", "1a", 0.3587, 0.7735, 0.7946], ["O", "1a", 0.3775, 0.2797, 0.2954], ["O", "1a", 0.3853, 0.3658, 0.0466], ["O", "1a", 0.3906, 0.1147, 0.7937], ["O", "1a", 0.3884, 0.8578, 0.5447], ["O", "1a", 0.3981, 0.6086, 0.297], ["O", "1a", 0.6321, 0.901, 0.1692], ["O", "1a", 0.6388, 0.3957, 0.6712], ["O", "1a", 0.64, 0.651, 0.924], ["O", "1a", 0.6392, 0.1424, 0.4239], ["O", "1a", 0.6566, 0.2386, 0.1695], ["O", "1a", 0.6698, 0.9827, 0.9242], ["O", "1a", 0.6701, 0.7361, 0.6724], ["O", "1a", 0.6736, 0.4922, 0.4254], ["O", "1a", 0.7193, 0.5753, 0.1798], ["O", "1a", 0.7202, 0.333, 0.9263], ["O", "1a", 0.7286, 0.082, 0.6827], ["O", "1a", 0.7139, 0.8292, 0.4351], ["O", "1a", 0.9703, 0.7892, 0.104], ["O", "1a", 0.9697, 0.5325, 0.8556], ["O", "1a", 0.9735, 0.2777, 0.6096], ["O", "1a", 0.9733, 0.0148, 0.3682]], "relaxed_in": "r²SCAN+U (U = 1 eV on V)", "starting_structure": "a calculated one from the Materials Project"}, "values": {"spontaneous_polarisation_μC_per_cm2": null, "switching_barrier_upper_bound_meV_per_atom": null, "polar_well_depth_upper_bound_meV_per_atom": null, "ideal_switching_field_upper_bound_MV_per_cm": null}, "ground_state": {"method": "r²SCAN+U", "program": "dft", "energy_above_hull_meV_per_atom": 13, "magnetic_order": "ferromagnetic", "kind_of_order_is_decided_in_this_method": false}, "notes_on_the_results": {"notes": ["This run failed a check, so its figures are only in these notes, as calculated, and aren't given as values. The non-polar structure that was found is so distant that, without a firm path to it, it says little of the polar well.", "No polarisation or barrier is given. The reference is a non-polar structure halfway to the reversed crystal, but its moments aren't the crystal's. Each atom is taken straight to a nearby place of its kind in the reversed copy, so routes on which a group turns far, and most on which layers slide, aren't tried.", "Relaxed with its symmetry held, the reference has space group P-1, and came out 162 meV per atom above the crystal.", "With its own axes and origin, it has a = 7.312 Å, b = 7.839 Å, c = 11.576 Å, alpha = 105.03°, beta = 99.86° and gamma = 92.35°, with Bi at 1a (0, 0, 0), Bi at 2i (0.1333, 0.254, 0.3352), V at 1b (0, 0, 0.5), V at 1d (0.5, 0, 0), V at 1f (0.5, 0, 0.5), V at 1h (0.5, 0.5, 0.5), V at 2i (0.0553, 0.4948, 0.1277), V at 2i (0.0848, 0.7008, 0.3684), V at 2i (0.2985, 0.0571, 0.7518), V at 2i (0.3786, 0.3545, 0.0142), V at 2i (0.4409, 0.6202, 0.2607), V at 2i (0.4752, 0.755, 0.7588), O at 2i (0.0528, 0.5378, 0.7591), O at 2i (0.0564, 0.2421, 0.5016), O at 2i (0.0759, 0.1111, 0.6804), O at 2i (0.1214, 0.4065, 0.9708), O at 2i (0.2006, 0.6948, 0.225), O at 2i (0.2409, 0.9218, 0.4641), O at 2i (0.2431, 0.8275, 0.7037), O at 2i (0.2483, 0.5369, 0.4164), O at 2i (0.2778, 0.0981, 0.9206), O at 2i (0.2908, 0.3706, 0.1758), O at 2i (0.4159, 0.5046, 0.6571), O at 2i (0.4164, 0.7528, 0.9139), O at 2i (0.4305, 0.0263, 0.1712), O at 2i (0.4339, 0.2362, 0.412), O at 2i (0.4459, 0.1505, 0.6638) and O at 2i (0.4947, 0.4068, 0.8868).", "The search found only far references, which take a large shear, or a shift of over 1.2 Å for some atom or 0.56 Å as a root mean square. A real crystal may well not switch by so long a route.", "With a U this crystal's electrons have several states, which weren't searched again in the reference. That could therefore lie lower, so its energy, the well's depth and the field aren't given as values. Where a reference slides back into the crystal, it is relaxed again from a symmetric filling of the orbitals, which can leave it tens of meV per atom too high.", "The remaining notes are on the crystal's structure and ground state.", "The magnetic order is undecided, since the lowest states are too close to rank with confidence.", "The gap depends on the order: in r²SCAN+U and on the same k-points, another state, with opposed spins and no net moment, has a gap that is 0.11 eV wider."]}, "run_times": {"this_property": ["The learned potential PET-OMat, screening of polarisation-switching paths (51 atoms, 3 paths): 46 s on 4 vCPUs (Intel Xeon).", "r²SCAN+U relaxation, with its SCF unconverged (51 atoms, 40 k-points, spin-polarised, 8 steps): 57 min on 16 vCPUs (AMD EPYC).", "r²SCAN+U relaxation, unconverged (51 atoms, 40 k-points, spin-polarised, 40 steps): 5.5 h on 32 vCPUs (AMD EPYC).", "r²SCAN+U relaxation, 3 runs (51 atoms, spin-polarised): from 4.7 min (36 k-points, 9 steps) to 12 min (40 k-points, 32 steps) on 16 vCPUs (AMD EPYC), summing to 26 min.", "r²SCAN+U single point, 2 runs (51 atoms, 72 k-points, spin-polarised): 2.9 to 3.1 min each on 16 vCPUs (AMD EPYC).", "r²SCAN+U single point with band energies, 2 runs (51 atoms, 72 k-points, spin-polarised): 6.5 min (bands at 47 k-points) and 11 min (bands at 149 k-points) on 16 vCPUs (AMD EPYC).", "Together these used 205 vCPU-hours."]}}